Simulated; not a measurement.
{"formula": "LaScO3", "space_group": "I4/mcm", "property": "phonon spectrum", "method": {"name": "harmonic phonons by finite displacements in r²SCAN", "program": "Our DFT code for the forces and phonopy 4.13 for the interpolation, with our own scripts for the force constants and sums", "known_error": "In our tests of r²SCAN, 11 of 136 crystals with a measured structure had an imaginary mode, and in 7 crystals whose lowest mode was at 20i to 73i cm⁻¹, VASP's lay within 9 cm⁻¹ of it."}, "notes": ["The force constants are from frozen waves at 10 distinct wavevectors, on a superlattice that is at least 16 Å across.", "The LO–TO splitting is from Born charges and ε∞ found by perturbation theory in our DFT code with r²SCAN.", "The optical frequencies at Γ are without the shift of the longitudinal modes.", "The zone's boundary is listed only where a wave doubles the cell.", "The dispersion's lines are in the reciprocal axes of the conventional cell, and run from Γ up to the wave that doubles the primitive cell. At ζ = 0 the longitudinal modes have their shift for that direction.", "A negative frequency is an imaginary one.", "Wavevectors q are in the reciprocal axes of the conventional cell.", "The remaining notes are on the crystal's structure and ground state.", "The gap in r²SCAN is typically 20 to 30% too narrow, by our tests."], "caution": "Some of these results are doubtful; see the notes after them.", "structure": {"cell": {"a": 5.692, "c": 8.142}, "sites": [["La", "4b", 0, 0.5, 0.25], ["Sc", "4c", 0, 0, 0], ["O", "4a", 0, 0, 0.25], ["O", "8h", 0.1774, 0.6774, 0]], "relaxed_in": "r²SCAN", "starting_structure": "a calculated one from the Alexandria database"}, "values": {"has_imaginary_modes": true, "most_imaginary_frequency_cm-1": -158, "most_imaginary_at": "Γ", "highest_frequency_cm-1": 745, "optical_frequencies_at_gamma_cm-1": [-158, -158, 56, 56, 122, 122, 137, 144, 232, 232, 293, 293, 321, 332, 350, 355, 355, 373, 373, 416, 431, 500, 504, 504, 546, 600, 742], "highest_longitudinal_frequency_at_gamma_cm-1": 745, "frequencies_at_zone_boundary_cm-1": {"q = (1/2, 1/2, 0)": [-127, 70, 89, 96, 101, 108, 108, 143, 170, 210, 225, 232, 248, 255, 286, 295, 303, 309, 316, 335, 431, 449, 461, 478, 492, 510, 536, 594, 626, 736], "q = (1/2, 0, 1/2)": [-53, -53, 65, 65, 93, 93, 117, 117, 129, 129, 265, 265, 278, 278, 293, 293, 322, 322, 336, 336, 387, 387, 477, 477, 499, 499, 549, 549, 720, 720], "q = (0, 0, 1)": [-18, -18, 44, 44, 81, 125, 125, 195, 197, 197, 210, 210, 243, 253, 290, 290, 302, 311, 311, 322, 386, 386, 481, 498, 503, 503, 550, 588, 657, 731]}, "dispersion_cm-1": {"(ζ, 0, 0)": {"ζ = 0": [-158, -158, 0, 0, 0, 56, 122, 122, 137, 144, 173, 232, 232, 293, 321, 332, 348, 350, 355, 373, 373, 416, 429, 431, 500, 505, 546, 600, 643, 742], "ζ = 1/2": [-96, 28, 81, 92, 102, 106, 109, 124, 134, 167, 183, 262, 271, 273, 287, 298, 308, 338, 340, 340, 377, 404, 477, 493, 498, 498, 533, 594, 648, 740], "ζ = 1": [-18, -18, 44, 44, 81, 125, 125, 195, 197, 197, 210, 210, 243, 253, 290, 290, 302, 311, 311, 322, 386, 386, 481, 498, 503, 503, 550, 588, 657, 731]}, "(ζ, ζ, 0)": {"ζ = 0": [-158, -158, 0, 0, 0, 56, 122, 122, 137, 144, 173, 232, 232, 293, 321, 332, 348, 350, 355, 373, 373, 416, 429, 431, 500, 505, 546, 600, 643, 742], "ζ = 1/4": [-145, -21, 65, 70, 86, 101, 108, 123, 127, 157, 186, 244, 273, 286, 290, 302, 315, 321, 332, 350, 426, 431, 437, 475, 494, 497, 541, 597, 639, 741], "ζ = 1/2": [-127, 70, 89, 96, 101, 108, 108, 143, 170, 210, 225, 232, 248, 255, 286, 295, 303, 309, 316, 335, 431, 449, 461, 478, 492, 510, 536, 594, 626, 736]}, "(0, 0, ζ)": {"ζ = 0": [-158, -158, 0, 0, 0, 56, 56, 122, 122, 137, 223, 232, 232, 293, 293, 332, 350, 355, 355, 373, 373, 416, 431, 473, 500, 505, 505, 546, 742, 745], "ζ = 1/2": [-109, -109, 41, 41, 111, 111, 114, 122, 122, 144, 233, 233, 280, 284, 293, 293, 322, 335, 335, 337, 380, 380, 462, 499, 504, 504, 510, 559, 716, 743], "ζ = 1": [-18, -18, 44, 44, 81, 125, 125, 195, 197, 197, 210, 210, 243, 253, 290, 290, 302, 311, 311, 322, 386, 386, 481, 498, 503, 503, 550, 588, 657, 731]}}, "density_of_states": {"bin_width_cm-1": 40, "percent_of_modes": [1, 6, 11, 9, 3, 4, 7, 12, 9, 5, 2, 3, 11, 4, 2, 0, 2, 2, 3], "percent_imaginary": 4.6}, "mean_frequency_cm-1": null, "zero_point_energy_meV_per_atom": null, "vibrational_entropy_J_per_K_mol_atoms": null, "isochoric_heat_capacity_J_per_K_mol_atoms": null}, "ground_state": {"method": "r²SCAN", "program": "our DFT code", "energy_above_hull_meV_per_atom": 49, "magnetic_order": "none"}, "notes_on_the_results": {"notes": ["There are imaginary modes at 9 of the 10 wavevectors that were calculated. The lowest calculated mode is 158i cm⁻¹ at Γ. It has 91% of its kinetic energy on O. O moves furthest. So the crystal would distort at 0 K, unless zero-point motion prevents it. Heat can make such a structure stable, which harmonic phonons can't show.", "The sums over the modes don't count as values, since they need every mode to be real. With every imaginary mode, which is 4.6% of all, taken as a real one of the same size, the sums over the zone give a mean frequency of 307 cm⁻¹, a zero-point energy of 57.1 meV per atom, and at 298 K an entropy of 23.9 and a heat capacity of 20.2 J/(K·mol of atoms). The lowest gap in the spectrum runs from 600 to 626 cm⁻¹.", "The remaining notes are on the crystal's structure and ground state.", "The crystal lies 49 meV per atom above another structure of this formula, a measured one (COD 1532823) in space group Pnma."]}, "run_times": {"this_property": ["Our DFT code, r²SCAN single point, 26 runs: from 9 s (10 atoms, 4×4×4 k-mesh) to 31 s (20 atoms, 32 k-points) on 4 vCPUs (AMD EPYC), summing to 10 min.", "Our DFT code, r²SCAN single point, 30 runs (40 atoms, 16 k-points): 12 to 20 s each on 16 vCPUs (AMD EPYC), summing to 8.0 min.", "Our DFT code, r²SCAN DFPT permittivity and Born charges with their ground state (10 atoms, 75 k-points, further k-points of its own for the field's response): 17 s on 4 vCPUs (AMD EPYC).", "phonopy, phonon spectrum and thermal properties from given force constants (10 atoms): 4 s on 4 vCPUs (AMD EPYC).", "phonopy, phonon density of states from given force constants (10 atoms): 2 s on 4 vCPUs (AMD EPYC).", "phonopy, phonon dispersion from given force constants (10 atoms): 2 s on 4 vCPUs (AMD EPYC).", "Together these used 2.8 vCPU-hours."]}}